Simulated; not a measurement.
{"property": "adsorption energy", "adsorbate": "Hacac", "adsorbate_name": "acetylacetone (enol)", "adsorbate_formula": "C5H8O2", "surface": "bare bixbyite Y₂O₃(111)", "series": ["Adsorption of Hacac on bare oxides, changing the oxide", "Adsorption of Hacac on bixbyite Y₂O₃(111), changing how the surface is ended"], "definition": "The energy of the slab with one adsorbate, less those of the relaxed clean slab and the free adsorbate, so that a negative one means binding. It has no zero-point, thermal or spin–orbit term.", "method": "Plane-wave PAW DFT, with a dipole correction and Gaussian smearing of 0.01 eV, extrapolated to none. r²SCAN+rVV10 relaxed the slabs at a cutoff of 570 eV with the Γ point. rev-vdW-DF2, RPBE-D3, HSE06-D3 and ωB97M-V are self-consistent single points on those structures, at 510 eV (570 for ωB97M-V). D3 is the dftd3 library's, with zero damping for RPBE and Becke–Johnson damping for HSE06. The free adsorbate is in a box, at Γ, relaxed from a conformer that the learned potential OrbMol chose. The DFT code's cutoffs are the middle of a smooth edge, and its single points have its search for lower electronic states. The slab's runs have no spin, and that with the adsorbate was tested for a magnetic state.", "slab": "The slab was cut from the bulk crystal, with 3 trilayers, of which the lowest is held. Its back is bare and relaxed. Its cell has 72 O and 48 Y, and one adsorbate on one side, which is 0.52 per nm².", "search": "The learned potential PET-MAD with D3 and another learned potential proposed poses from 240 starts and 48 further moves. DFT took a few steps in 13 trials, and went on to relax 7. The search was for the whole molecule, and didn't look for its reactions, whose products may lie much lower. Starts were put in contact, so a barrier may lie between the gas and a structure here.", "known_errors": "Against 25 measured energies of small molecules on bare MgO, TiO₂ and ZnO, r²SCAN+rVV10 passed our check. It missed them by 0.12 eV on average (20% of their mean), always binding too strongly, and changes between like cases by 0.08 eV (23%). The other methods' errors in the energies were 9% in rev-vdW-DF2, 17% in RPBE-D3, 24% in HSE06-D3 and 19% in ωB97M-V. In 76 adsorptions of molecules on silicon and, less often, its oxide and nitride, mostly weak ones, the mean differences from our values corrected to CCSD(T) were 8% (0.05 eV) for r²SCAN+rVV10, 10% for rev-vdW-DF2, 12% for ωB97M-V, 15% for RPBE-D3 and 17% for HSE06-D3. In 70 random cases, two searches that were at least as thorough as this one differed by over 0.05 eV in five (by up to 1.2 eV, or about 50%), and in a sixth only one of them found a minimum with the molecule whole. So a lower structure is missed in a few per cent or more. In 25 cases, 1.3 to 2 times the area moved the energy by 0.02 eV on average (1%), and 0.19 at most. In 27 cases on nine crystalline faces, a slab half as thick again moved it by 0.01 eV on average (1%) and 0.08 at most, but on rutile TiO₂(110) the thickness moved it by up to 0.3 eV (12%).", "adsorption_energy_eV": {"r²SCAN+rVV10": -2.37, "rev-vdW-DF2": -1.99, "RPBE-D3": -1.58, "HSE06-D3": -2.54, "ωB97M-V": -2.64}, "agreement": "The 5 functionals agree on the sign. They span 1.06 eV, or 45% of r²SCAN+rVV10's value.", "lower_product_from_another_start": {"about": "So in r²SCAN+rVV10 the whole adsorbate is at best metastable. The barrier to this wasn't calculated and may be high, and other products may lie lower.", "binding": "It is split into C5H7O2 (bonded to the surface's Y) and H (bonded to the surface's O). Within the adsorbate 1 O–H bond opened.", "energy_from_the_same_zero_eV": {"r²SCAN+rVV10": -3.44, "rev-vdW-DF2": -3.03, "RPBE-D3": -2.86, "HSE06-D3": -3.46, "ωB97M-V": -3.68}}, "log10_of_the_desorption_rate_per_s": {"about": "Only an estimate, which takes the binding energy for the barrier. Its prefactor of 1e16 per second is assumed, and could be off by two or three powers of ten. Each 0.1 eV of error in the energy is about another, and r²SCAN+rVV10 mostly binds too strongly, so the true rate is probably higher, and may lie outside the range. A reaction may come first.", "150 °C": {"r²SCAN+rVV10": -12, "range_over_the_functionals": [-15, -3]}, "300 °C": {"r²SCAN+rVV10": -5, "range_over_the_functionals": [-7, 2]}}, "in_r²SCAN+rVV10": {"geometry": {"about": "A bond here is a distance within 0.4 Å of the sum of two covalent radii, or 0.3 Å with H.", "binding": "2 of its O are each bonded to 1 Y of the surface; 1 of its C is bonded to 1 Y of the surface; 1 of its C is bonded to 1 O of the surface.", "bonds_to_the_surface": {"adsorbate O (which had bonds to 1 C) to surface Y (which had bonds to 5 O)": {"ang": [2.31], "bond_index_ICOBI": [0.39]}, "adsorbate O (which had bonds to 1 C and 1 H) to surface Y (which had bonds to 6 O)": {"ang": [2.53], "bond_index_ICOBI": [0.21]}, "adsorbate C (which had bonds to 2 C and 1 H) to surface Y (which had bonds to 5 O)": {"ang": [2.67], "bond_index_ICOBI": [0.19]}, "adsorbate C (which had bonds to 2 C and 1 O) to surface O (which had bonds to 3 Y)": {"ang": [1.43], "bond_index_ICOBI": [0.91]}}, "height_of_its_lowest_O_over_the_outermost_O_ang": 0.94, "its_most_changed_bonds_free_and_adsorbed_ang": {"C–C": [[1.376, 1.523], [1.426, 1.375], [1.486, 1.516], [1.501, 1.514]], "C–O": [[1.312, 1.425], [1.254, 1.301]], "O–H": [[1.036, 0.985]]}, "largest_move_in_the_slab_but_for_H_ang": {"O": 0.22}, "shortest_distance_to_its_periodic_images_ang": 8.44}, "parts_of_the_energy_eV": {"straining_the_slab": 0.96, "straining_the_adsorbate": 2.19, "joining_the_two_in_those_shapes": -5.52}, "rVV10's_term_within_the_whole_eV": -0.52, "bader_charges_e": {"net_on_the_adsorbate's_atoms": -0.28, "at_its_closest_bonds_before_and_after": {"adsorbate O (which had bonds to 1 C)": [-1.2, -1.31], "adsorbate O (which had bonds to 1 C and 1 H)": [-1.2, -1.19], "surface Y (which had bonds to 6 O)": [2.2, 2.22], "adsorbate C (which had bonds to 2 C and 1 H)": [-0.05, -0.23]}}, "dipole_of_the_free_adsorbate_debye": 3.12, "shift_of_the_vacuum_level_on_adsorption_eV": -0.08, "other_relaxed_structures": [{"binding": "2 of its O are each bonded to 1 Y of the surface; 1 of its C is bonded to 1 Y of the surface; 1 of its C is bonded to 1 O of the surface. Within the adsorbate 1 O–H bond opened and 1 O–H bond formed.", "closest_bonds": ["adsorbate O (which had bonds to 1 C and 1 H) to surface Y (which had bonds to 5 O), 2.39 Å", "adsorbate O (which had bonds to 1 C) to surface Y (which had bonds to 5 O), 2.40 Å"], "energy_from_the_same_zero_eV": -2.31}, {"binding": "1 of its O is bonded to 2 Y of the surface; 1 of its O is bonded to 1 Y of the surface; 1 of its C is bonded to 1 O of the surface.", "closest_bonds": ["adsorbate O (which had bonds to 1 C) to surface Y (which had bonds to 5 O), 2.44 Å", "adsorbate O (which had bonds to 1 C and 1 H) to surface Y (which had bonds to 5 O), 2.44 Å"], "energy_from_the_same_zero_eV": -2.24}], "structure": {"about": "In Å, from the slab's nearest atom, with z along the outward normal.", "cell_ang": [[14.966, 0.0, 0.0], [-7.483, 12.961, 0.0], [0.0, 0.0, 29.0]], "adsorbate": ["C 2.50 3.72 1.64", "C 1.26 2.95 1.25", "O 0.27 3.67 0.82", "C 1.22 1.58 1.39", "C -0.02 0.71 1.24", "C -0.14 -0.30 2.37", "O -1.21 1.50 1.20", "H 2.44 3.98 2.70", "H 2.53 4.68 1.11", "H 3.43 3.16 1.50", "H 2.08 1.10 1.86", "H -1.05 -0.88 2.22", "H 0.72 -0.97 2.36", "H -0.20 0.21 3.33", "H -0.95 2.45 1.11"], "nearest_atoms_of_the_slab": ["O 0.00 0.00 0.00", "Y -0.41 4.27 -1.31", "O -2.25 3.16 -0.82", "Y -1.80 1.12 -1.22", "Y 3.73 4.52 -1.22", "Y 1.86 0.91 -1.11", "O 3.89 6.60 -0.63", "O 1.57 5.33 -1.63", "O 5.65 3.53 -0.64", "O 0.21 2.17 -1.96", "O 3.76 -0.07 -0.55", "O -3.72 0.30 -0.52", "O -1.91 -3.02 -0.20", "O 1.68 -3.07 -0.18", "O 3.32 2.38 -1.86", "Y -0.09 -2.09 -1.01", "Y 5.33 1.35 -1.02", "Y 2.07 7.51 -1.45"]}}, "orbital_levels_from_the_vacuum_eV": {"about": "A thin slab's edges differ from a thick crystal's, and may be those of either face. An empty level within 1.2 eV of the vacuum is left out.", "r²SCAN+rVV10": {"clean_slab_over_the_whole_zone": {"highest_filled": -5.7, "lowest_empty": -2.19}, "free_adsorbate": {"highest_filled": -6.14, "lowest_empty": -2.11}, "with_the_adsorbate_on_the_mesh": {"highest_filled": -5.62, "lowest_empty": -2.08, "shares_of_those_on_the_adsorbate": [0.0, 0.01]}}, "HSE06": {"clean_slab_over_the_whole_zone": {"highest_filled": -6.37, "lowest_empty": -1.99}, "free_adsorbate": {"highest_filled": -6.67, "lowest_empty": -1.78}, "with_the_adsorbate_on_the_mesh": {"highest_filled": -6.24, "lowest_empty": -1.88, "shares_of_those_on_the_adsorbate": [0.8, 0.01]}}}, "runs_below": "They are those on the slab with its adsorbate, and any that ran out of memory. The references' had like inputs, and are left out with their warnings. The first steps were stopped after six on purpose, which the DFT code can call a failure.", "run_times": ["relaxations with a learned potential, and not DFT (135 atoms): 60 s on one shared H100.", "search for poses with the learned potential PET-MAD-S 1.6.0 and D3 (135 atoms): 1,060 s on 16 vCPUs (Intel Xeon).", "r²SCAN+rVV10 first steps from several poses in the DFT code, 4 runs (135 atoms): 292 to 556 s each on 8 vCPUs (AMD EPYC).", "r²SCAN+rVV10 relaxation, 6 runs (135 atoms): 57 to 599 s each on 8 vCPUs (AMD EPYC).", "r²SCAN+rVV10 single point, 4 runs (135 atoms): 208 to 501 s each on 16 vCPUs (AMD EPYC).", "rev-vdW-DF2 and RPBE single points, 2 runs (135 atoms): 84 to 122 s each on 8 vCPUs (AMD EPYC).", "HSE06 single point, 2 runs (135 atoms): 20 to 26 s each on one H200.", "ωB97M-V single point (135 atoms): 51 s on one H100.", "ωB97M-V single point (135 atoms): 43 s on one H200."]}